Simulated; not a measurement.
{"formula": "VMoB3", "space_group": "Cmcm", "property": "electric field gradients and quadrupole couplings", "method": {"name": "r²SCAN", "program": "dft", "known_error": "In our tests on 74 crystals, 83 quadrupole couplings of various elements lay typically 10% from the measured ones, and within 25% four times in five, though small ones can be far off."}, "notes": ["The gradients are for atoms at rest. Vzz is the tensor's principal value of largest size. A coupling is the size of eQVzz/h, for the isotope's tabulated quadrupole moment Q (Stone, IAEA, INDC(NDS)-0833, 2021). A site's number counts its element's sites in the structure's order."], "caution": "Some of these results are doubtful; see the notes after them.", "structure": {"cell": {"a": 3.08, "b": 18.91, "c": 3.025}, "sites": [["V", "4c", 0, 0.0689, 0.25], ["Mo", "4c", 0, 0.7983, 0.25], ["B", "4c", 0, 0.3867, 0.25], ["B", "4c", 0, 0.4778, 0.25], ["B", "4c", 0, 0.663, 0.25]], "relaxed_in": "r²SCAN", "starting_structure": "a calculated one, made by putting other elements into a structure from the Materials Project or the Crystallography Open Database and relaxing it with the learned potential PET-OMat"}, "values": {"sites": {"V": {"Vzz_1e21_V_per_m2": 1.73, "asymmetry": 0.46, "isotope": "51V", "quadrupole_coupling_size_MHz": 2.18, "highest_NQR_line_MHz": 0.457}, "Mo": {"Vzz_1e21_V_per_m2": -3.26, "asymmetry": 0.22, "isotope": "95Mo", "quadrupole_coupling_size_MHz": 1.73, "highest_NQR_line_MHz": 0.515}, "B1": {"Vzz_1e21_V_per_m2": -0.26, "asymmetry": 0.5, "Vzz_axis": "along b (towards a neighbouring B)", "isotope": "11B", "quadrupole_coupling_size_MHz": 0.256, "highest_NQR_line_MHz": 0.133}, "B2": {"Vzz_1e21_V_per_m2": 0.36, "asymmetry": 0.15, "Vzz_axis": "along a", "isotope": "11B", "quadrupole_coupling_size_MHz": 0.356, "highest_NQR_line_MHz": 0.179}, "B3": {"Vzz_1e21_V_per_m2": 0.3, "asymmetry": 0.0, "Vzz_axis": "along b", "isotope": "11B", "quadrupole_coupling_size_MHz": 0.292, "highest_NQR_line_MHz": 0.146}}}, "ground_state": {"method": "r²SCAN", "program": "dft", "energy_above_hull_meV_per_atom": 16, "magnetic_order": "none"}, "notes_on_the_results": {"notes": ["By Löwdin's projections, B1's p orbital along the axis of Vzz holds 0.88 electrons, and the two across it 0.88 each on average; B2's p orbital along the axis of Vzz holds 0.91 electrons, and the two across it 0.88 each on average; B3's p orbital along the axis of Vzz holds 0.87 electrons, and the two across it 0.87 each on average. These counts move charge from anions to cations, so they compare only between sites with like neighbours, and to about 0.03 electron. In our tests an imbalance of under 0.2 electron followed the gradient poorly.", "At V and Mo, a coarser mesh of k-points may change the gradient by up to a quarter, or by 0.04 × 10²¹ V/m² where it is small."]}, "run_times": {"this_property": ["r²SCAN single point with electric field gradients, 2 runs (10 atoms): 10 s (2,112 k-points) and 19 s (4,788 k-points) on 16 vCPUs (AMD EPYC).", "r²SCAN single point (10 atoms, 1,040 k-points): 22 s on 4 vCPUs (AMD EPYC).", "Together these used 9.2 vCPU-minutes."]}}